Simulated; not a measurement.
{"formula": "Bi2Si3O9", "space_group": "P6_3/m", "property": "point defect", "of": {"defect": "Si vacancy"}, "method": {"name": "HSE06 supercell at one k-point, with the atoms held where r²SCAN left them after a search in PBEsol, and corrected for its size", "program": "VASP 6.6.1, with our DFT code for the band gap and the permittivities, and pydefect 0.10.1 for the correction", "known_error": "This sort of defect wasn't checked systematically, but donors' levels deeper than 0.1 eV were 0.3 eV from measured ones on average, and anion vacancies' 0.5 eV."}, "notes": ["Charges from +4 to −4 were calculated, in a supercell of 84 atoms whose images lie 9.5 Å apart. There, at one mean-value k-point, away from Γ, VASP relaxed 71 defect structures with PBEsol, and then, with r²SCAN, the best at each charge that the defect held. A relaxation stops, often at its first step in the second functional, once it is predicted to gain under 4 meV more in the first or 8 meV in the second, and that gain is counted. One that runs out of steps may have up to 50 meV left. The size correction (after Kumagai and Oba) uses a static permittivity of 7.3 to 11.1 by axis.", "Only the nearest neighbours are listed, so longer bonds may be left out.", "In such a compound of Bi, HSE06's gap may be too wide as well as too narrow, and the levels' depths err with it.", "The remaining notes are on the crystal's structure and ground state.", "With spin–orbit coupling a gap in r²SCAN is usually too narrow, so it needn't be nearer the real one than the gap without."], "caution": "Some of these results are doubtful; see the notes after them.", "structure": {"cell": {"a": 6.844, "c": 9.51}, "sites": [["Bi", "4f", "1/3", "2/3", 0.0252], ["Si", "6h", 0.2793, 0.0653, 0.25], ["O", "6h", 0.0565, 0.8102, 0.25], ["O", "12i", 0.0787, 0.6632, 0.6086]], "relaxed_in": "r²SCAN", "starting_structure": "a calculated one from the Materials Project"}, "values": {"host_band_gap_eV": 5.09, "stable_charges": null, "transition_levels": [{"charges": "+3/+2", "above_valence_band_eV": null, "below_conduction_band_eV": null}, {"charges": "+2/0", "above_valence_band_eV": null, "below_conduction_band_eV": null}, {"charges": "0/-2", "above_valence_band_eV": 1.95, "below_conduction_band_eV": 3.14}, {"charges": "-2/-4", "above_valence_band_eV": 3.03, "below_conduction_band_eV": 2.06}]}, "ground_state": {"method": "r²SCAN", "program": "our DFT code", "energy_above_hull_meV_per_atom": 3, "magnetic_order": "none"}, "notes_on_the_results": {"notes": ["VASP then ran HSE06 on eight of the defect's structures and on the perfect cell, with the atoms held. Those are the states that were stable in r²SCAN or might become so, and the hybrid hasn't tested any other charge. The valence-band top is the perfect cell's highest level, moved by r²SCAN's step from its k-point to the true top, and the gap of 5.1 eV is HSE06's by our DFT code. These values leave out spin–orbit coupling, which narrows the ground state's gap by 0.31 eV.", "The study in r²SCAN has these doubts. The closed shell at a charge of +2 came out unstable beside a stable open one, from whose structure it wasn't started. So a lower form or spin of it may have been missed, and its energy and levels aren't settled. The hybrid ran only on its structures, so a level beside a charge of +2 isn't settled here either.", "As the Fermi level rises through the gap, the defect's charge seems to go from +3 to +2, then 0, then −2, then −4. (+3/+2) isn't settled, and came out 0.87 eV above the valence-band top and 4.22 eV below the conduction-band bottom. (+2/0) isn't settled, and came out 1.14 eV above the valence-band top and 3.95 eV below the conduction-band bottom. It takes more than one electron at once (negative U), and there the charge +1 lies 0.26 eV higher. (0/−2) lies 1.95 eV above the valence-band top and 3.14 eV below the conduction-band bottom. It takes more than one electron at once (negative U), and there the charge −1 lies 0.10 eV higher. (−2/−4) lies 3.03 eV above the valence-band top and 2.06 eV below the conduction-band bottom. It takes more than one electron at once (negative U), and there the charge −3 lies 0.44 eV higher.", "Counting from the valence-band top, the study from r²SCAN's energies, in the same gap, has (+3/0) at 1.08 eV; (0/−1) at 1.83 eV; (−1/−2) at 1.97 eV; (−2/−4) at 2.92 eV. Not all of that study's levels are settled.", "At a charge of −4, one O atom nearby moves 1.0 Å away from the site, and then has 1 Si at 1.62 Å, while 2 other O atoms move 0.7 Å. At a charge of −2, one Bi atom nearby moves 2.0 Å towards the site, and then has 5 O at 2.18 to 2.43 Å, and two O have formed a bond of 1.49 Å. At a charge of 0, one O atom nearby moves 2.5 Å, into the empty site, and then has 1 O at 1.53 Å and 1 Si at 1.71 Å, while one other O atom moves 1.6 Å, and 3 atoms have between them formed 2 O–O bonds of 1.44 to 1.53 Å. At a charge of +2, one O atom nearby moves 1.6 Å, into the empty site, and then has 2 O at 1.41 to 1.45 Å, while one other O atom moves 1.4 Å towards the site, and 4 atoms have between them formed 3 O–O bonds of 1.41 to 1.48 Å. At a charge of +3, with one unpaired electron and 66% of the atoms' spin on one O, one O atom nearby moves 1.6 Å, and then has 1 O at 1.36 Å, while 2 other O atoms move 0.9 to 1.0 Å, and 4 atoms have between them formed 2 O–O bonds of 1.22 to 1.36 Å.", "At a charge of +3, HSE06 leaves a force of 1.3 eV/Å, net of any in the perfect cell, on an atom, so that state might gain up to some tenths of an eV by relaxing.", "At a charge of +2 at least one starting structure didn't settle, or rearranged the whole cell, and is left out. At a charge of −2 or above, the vacancy's holes can bond the anions around it in many ways. So further starting structures brought those anions together, or moved one towards the empty site. The most promising new structures, if any, were also relaxed in r²SCAN, and count where it finds them clearly lower. A still lower one isn't ruled out.", "The remaining notes are on the crystal's structure and ground state.", "Without spin–orbit coupling, a wide gap in r²SCAN of an oxide of Bi is typically within about 10% of the measured edge of absorption."]}, "run_times": {"this_property": ["Our DFT code, r²SCAN single point (28 atoms, 48 k-points): 11 s on 4 vCPUs (AMD EPYC).", "Our DFT code, r²SCAN single point (28 atoms, 144 k-points): 8 s on 16 vCPUs (AMD EPYC).", "Our DFT code, HSE06 single point (28 atoms, 18 k-points): 41 s on 16 vCPUs (AMD EPYC).", "Our DFT code, r²SCAN single point with band energies (28 atoms, 75 k-points, bands at 4 k-points): 20 s on 4 vCPUs (AMD EPYC).", "Our DFT code, r²SCAN DFPT Γ-point phonons, permittivity and Born charges with their ground state (28 atoms, 48 k-points, further k-points of its own for the field's response): 85 s on 16 vCPUs (Intel Xeon).", "pydefect, finite-size charge corrections, 73 runs: 2 to 4 s each on 4 vCPUs, summing to 2.9 min.", "Its runs, timed or not, include those on the perfect crystal, and the semilocal search for the defect's structures."]}}